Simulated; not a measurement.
{"formula": "NbRhAuZn", "space_group": "P4mm", "property": "Mössbauer parameters", "of": {"nucleus": "197Au"}, "method": {"name": "r²SCAN", "program": "dft", "known_error": "Those of linear gold(I) were 11 to 38% too small, and those of square-planar gold(III) up to 1.9 mm/s off, most of all where the measured one is near zero."}, "notes": ["Spin–orbit coupling is left out, which can move the gradients at and beside Au. In our tests it moved some heavy elements' by next to nothing, and Bi's in Bi₂Se₃ by over half.", "The line was fitted to shifts from −1.47 to +2.45 mm/s, so one outside that range may be further off."], "structure": {"cell": {"a": 2.912, "c": 7.298}, "sites": [["Nb", "1a", 0, 0, 0], ["Rh", "1b", 0.5, 0.5, 0.2457], ["Au", "1b", 0.5, 0.5, 0.7119], ["Zn", "1a", 0, 0, 0.4619]], "relaxed_in": "r²SCAN", "starting_structure": "a calculated one from the Alexandria database"}, "values": {"sites": {"Au": {"isomer_shift_mm_per_s": null, "quadrupole_splitting_mm_per_s": -0.98, "Vzz_1e21_V_per_m2": -9.26, "asymmetry": 0, "Vzz_axis": "along c"}}}, "ground_state": {"method": "r²SCAN", "program": "dft", "energy_above_hull_meV_per_atom": 25, "magnetic_order": "none"}, "notes_on_the_results": {"notes": ["The parameters are for atoms at rest. Velocities are for the γ ray of 77.3 keV. The splitting has the sign of eQVzz, for the ground level's tabulated quadrupole moment Q of +547 mb (Stone, IAEA, INDC(NDS)-0833, 2021).", "At Au the isomer shift comes out as +3.15 mm/s.", "By Löwdin's projections in the DFT code, Au's d orbitals hold 9.66 electrons, and dxy + dx²−y² − (dxz + dyz)/2 − dz² is +0.02, with z along the axis of Vzz. These counts move charge from anions to cations, so they compare only between sites with like neighbours, and to about 0.03 electron. A positive imbalance makes Vzz more positive, but uneven p orbitals, which aren't counted, often outweigh it.", "The isomer shift is against a source in Pt, from the density at the nucleus by a straight line that is fitted to the measured shifts of 12 sites. It misses those by nearly a fifth of their range, so the shift isn't given as a value."]}, "run_times": {"this_property": ["r²SCAN single point with electric field gradients (4 atoms, 15,884 k-points): 3.1 min on 4 vCPUs (Intel Xeon).", "r²SCAN single point with electric field gradients on a coarser k-mesh as a check (4 atoms, 6,272 k-points): 21 s on 4 vCPUs (Intel Xeon).", "r²SCAN single point (4 atoms, 3,468 k-points): 28 s on 4 vCPUs (AMD EPYC).", "Together these used 16 vCPU-minutes."]}}